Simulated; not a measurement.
{"formula": "GdRu2B2", "space_group": "Fddd", "property": "Raman spectrum", "method": {"name": "harmonic modes at Γ, from force constants by displacements in r²SCAN", "program": "The DFT code, with our own scripts for the modes and their symmetries", "known_error": "In our tests on 8 metals, half of 23 measured Raman lines were met within 2.1%, but three were 13 to 15% off."}, "notes": ["Only a few kinds of bond are examined in naming a mode's motion, so it may also stretch others.", "The lines' areas aren't calculated.", "Scattering by magnons is left out.", "The k-points can move a metal's low modes far: in our tests a denser mesh raised one by half in one metal, and made a large imaginary one real in another.", "The remaining notes are on the crystal's structure and ground state.", "r²SCAN can choose the wrong magnetic order in a metal."], "caution": "Some of these results are doubtful; see the notes after them.", "structure": {"origin_choice": 2, "cell": {"a": 6.58, "b": 8.953, "c": 9.785}, "sites": [["Gd", "8a", 0.125, 0.125, 0.125], ["Ru", "16g", 0.125, 0.125, 0.487], ["B", "16f", 0.125, 0.4382, 0.125]], "relaxed_in": "r²SCAN", "starting_structure": "a calculated one from the Materials Project"}, "values": {"lines_allowed_by_symmetry": 15, "strongest_line_cm-1": null, "strongest_line_percent_of_area": null, "strongest_line_efficiency_1e-9_per_cm_per_sr": null, "total_efficiency_1e-9_per_cm_per_sr": null, "lines": [{"frequency_cm-1": 97, "symmetry": "B3g", "kinetic_energy_and_motion": "Gd 98%"}, {"frequency_cm-1": 100, "symmetry": "B1g", "kinetic_energy_and_motion": "Gd 99%"}, {"frequency_cm-1": 122, "symmetry": "B2g", "kinetic_energy_and_motion": "Gd 100%"}, {"frequency_cm-1": 151, "symmetry": "B3g", "kinetic_energy_and_motion": "Ru 90%"}, {"frequency_cm-1": 164, "symmetry": "B1g", "kinetic_energy_and_motion": "Ru 97%"}, {"frequency_cm-1": 174, "symmetry": "B2g", "kinetic_energy_and_motion": "Ru 96%"}, {"frequency_cm-1": 248, "symmetry": "Ag", "kinetic_energy_and_motion": "Ru 96%"}, {"frequency_cm-1": 256, "symmetry": "B3g", "kinetic_energy_and_motion": "Ru 96%"}, {"frequency_cm-1": 302, "symmetry": "B2g", "kinetic_energy_and_motion": "Ru 99%"}, {"frequency_cm-1": 350, "symmetry": "B3g", "kinetic_energy_and_motion": "B 93%"}, {"frequency_cm-1": 366, "symmetry": "B1g", "kinetic_energy_and_motion": "B 98%"}, {"frequency_cm-1": 502, "symmetry": "B2g", "kinetic_energy_and_motion": "B 96%; stretches Ru–B"}, {"frequency_cm-1": 524, "symmetry": "Ag", "kinetic_energy_and_motion": "B 96%; stretches Ru–B"}, {"frequency_cm-1": 702, "symmetry": "B3g", "kinetic_energy_and_motion": "B 94%; stretches Ru–B"}, {"frequency_cm-1": 781, "symmetry": "B1g", "kinetic_energy_and_motion": "B 99%; stretches Ru–B"}], "optical_modes_by_where_symmetry_allows_them": {"Raman": "2Ag + 4B1g + 4B2g + 5B3g", "infrared": "3B1u + 3B2u + 4B3u", "neither Raman nor infrared": "2Au"}}, "ground_state": {"method": "r²SCAN", "program": "dft", "energy_above_hull_meV_per_atom": 0, "magnetic_order": "ferromagnetic", "kind_of_order_is_decided_in_this_method": false}, "notes_on_the_results": {"notes": ["In r²SCAN the crystal has no gap, so any laser would be in resonance.", "A separate calculation of its harmonic spectrum, by frozen waves, found no imaginary mode at its own wavevectors.", "The remaining notes are on the crystal's structure and ground state.", "The magnetic order is undecided, since the lowest states are too close to rank with confidence."]}, "run_times": {"this_property": ["r²SCAN finite-difference Γ-point phonons with their ground state (10 atoms, 9×9×9 k-mesh, spin-polarised): 23 min on 16 vCPUs (Intel Xeon)."]}}